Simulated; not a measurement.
{"capacitor": "A film of tetragonal (P4mm) KNbO₃ (001), 17 cation planes thick, ending in KO, at the polar bulk's lattice, between NbO₂-ended SrNbO₃(001) electrodes", "model": "It's a periodic stack at 0 K, which starts as one domain with abrupt, coherent interfaces, though the search may move their outermost anions. One slab of the electrode joins the film's top to the next image's bottom, which shorts the capacitor. The cell's area is 15.8 Å², each plane has 1 of the film's cations, and the electrodes are strained onto it. All but three planes at each face of the film move sideways as one, so in its middle the octahedra can't tilt, nor the film polarise in its plane. Each electrode is centred on the fourfold axis of a simple perovskite's cell, and the stack is held to whatever symmetry it has.", "method": "Plane-wave PAW DFT in VASP 6.6.1 at 520 eV, with 6 irreducible k-points, Gaussian smearing of 0.15 eV and no spin. For each face the learned potential PET-MAD proposed structures, from the registries that keep a simple perovskite's fourfold axis, at one orientation of the electrode. The whole stack's atoms and its third cell vector were then relaxed in r²SCAN+rVV10, with PET-MAD proposing the steps. Every other method is a single point on that structure. A barrier is the distance from the Fermi level to the film's band edge, extrapolated to its outermost cations along the straight line of the electrostatic potential at its middle's atoms, whose slope is the field. In a polar (001) fluorite that line is fitted with a tail from each face, which falls to 31% a plane, so its field is the one that the middle would have without the faces' distortions. r²SCAN+rVV10's edges are those of a crystal that repeats the film's middle, on a Γ-centred mesh and without spin–orbit coupling. Each other method's edges are those, moved by its difference from r²SCAN+rVV10 in the bulk. r²SCAN+rVV10, PBEsol, LDA and RPBE, whose gaps are too small, are each self-consistent in the whole stack, as is TASK, whose gap is wider. The values with HSE06's edges keep r²SCAN+rVV10's potential and Fermi level in the stack. The polarisation is the Berry phase of the crystal that repeats the middle, and the displacement field adds the electrons' response to the film's field, by PBEsol's optical permittivity. A layer's offset is null where it lacks a fifth or more of the bulk's anions. A contact is a pair within 1.2 times the sum of its covalent radii, and isn't a bond where anions lie between two metals.", "known_errors": "These ideal interfaces miss our marks against measured ones, which are rough, oxidised and full of defects. Our 52 barriers with HSE06's edges are a mean of 0.6 eV (28%) off, counting three that we couldn't calculate as wholly wrong, and their changes between electrodes 0.47 eV (94%), with 71% of signs right. In GaN the Fermi level always came out too near the valence band, by up to 1.2 eV. In our own tests, HSE06 in the whole stack differed from its edges alone by a mean of 0.15 eV, and by up to 0.7 (25%). An electrode twice as thick moved two stacks' barriers by up to 0.07 eV (3%), and Quantum ESPRESSO matched VASP's PBEsol barriers to a mean of 0.01 eV (under 1%). The barriers' changes on switching also miss our mark. Eight are a mean of 0.7 eV (130%) from measured ones, which is worse than guessing no change. SrRuO₃'s screening length on BaTiO₃ is 2.1 and 3.4 times two measured ones. An electrode twice as thick moved two stacks' changes by 0.05 eV (14 and 10%). Faces of nearly the same energy can have very different barriers, and the search can miss a lower one. Between HfO₂, Hf₀.₅Zr₀.₅O₂ and ZrO₂ on one electrode, beyond the usual shift between those films, 30% of the barriers differed by over 0.25 eV (14% of their mean), and the worst by 2.5 eV, which can reverse the change on switching. So such a difference may come from the face that was found, and not from the film or electrode.", "numerical_checks": "The relaxation took 55 DFT points, and left a largest force of 0.005 eV/Å. A single point with spin ended with no moment over 0.05 µB. A finer k-mesh moves PBEsol's barriers by up to 0.066 eV (4.3% of its gap), and the voltage across the film from -0.026 to -0.017 V (by 35%).", "doubts": ["Some of these results are doubtful; see the notes after them."], "the_film's_bulk": {"lattice": "stress-free", "atoms_in_its_cell": 5, "that_cell's_r²SCAN+rVV10_edges_A": [3.97, 3.97, 4.063], "angles_deg": [90.0, 90.0, 90.0], "gaps_eV": {"r²SCAN+rVV10": 1.98, "PBEsol": 1.55, "LDA": 1.53, "RPBE": 1.64, "TASK": 2.44, "HSE06": 2.91}, "the_polar_phase's_r²SCAN+rVV10_polarisation_across_the_film_uC_per_cm2": 37.8, "its_PBEsol_optical_permittivity": 5.02}, "the_electrodes": {"crystal": "cubic perovskite SrNbO₃", "face": "NbO₂-ended SrNbO₃(001)", "r²SCAN+rVV10_bulk_a_b_c_A": [4.026, 4.026, 4.026], "principal_strains_to_fit_the_film_percent": [-1.4, -1.4], "atomic_planes": 7, "atoms_in_its_first_plane": {"Nb": 1, "O": 2}}, "polarised_upwards": {"outcome": "Its polar displacements reverse part of the way across, and point inwards on both sides, so its polarisation and field are only means over two opposed domains.", "between_the_outermost_cation_planes_A": 32.18, "barriers_at_the_bottom_and_top_eV": {"HSE06's edges on r²SCAN+rVV10's line-up": {"for_electrons": [-0.23, -0.26], "for_holes": [3.09, 3.12]}, "r²SCAN+rVV10": {"for_electrons": [-0.46, -0.49], "for_holes": [2.38, 2.41]}, "PBEsol": {"for_electrons": [-0.49, -0.52], "for_holes": [1.98, 2.01]}, "LDA": {"for_electrons": [-0.5, -0.52], "for_holes": [1.96, 1.99]}, "RPBE": {"for_electrons": [-0.48, -0.5], "for_holes": [2.06, 2.09]}, "TASK": {"for_electrons": [-0.43, -0.46], "for_holes": [2.82, 2.85]}, "PBEsol_on_a_finer_k-mesh": {"for_electrons": [-0.43, -0.45], "for_holes": [1.93, 1.94]}}, "r²SCAN+rVV10_in_the_middle": {"upward_polarisation_of_its_structure_at_no_field_uC_per_cm2": -1.7, "upward_displacement_field_uC_per_cm2": -1.7, "strain_across_the_film_percent": -0.9}, "r²SCAN+rVV10_cation_planes_from_the_bottom": {"height_A": [0.0, 2.06, 4.03, 6.11, 8.07, 10.12, 12.09, 14.1, 16.08, 18.05, 20.08, 22.04, 24.11, 26.06, 28.15, 30.12, 32.18], "cations'_offset_above_their_layer's_anions_A": [0.19, 0.18, 0.11, 0.15, 0.08, 0.1, 0.05, 0.03, -0.01, -0.05, -0.05, -0.11, -0.09, -0.16, -0.11, -0.19, -0.19], "that_offset_in_the_bulk_A": [0.11, 0.16, 0.11, 0.16, 0.11, 0.16, 0.11, 0.16, 0.11, 0.16, 0.11, 0.16, 0.11, 0.16, 0.11, 0.16, 0.11], "states_at_the_Fermi_level_per_eV_and_cation": [0.0035, 0.47, 0.0058, 0.43, 0.0067, 0.62, 0.01, 0.91, 0.012, 0.88, 0.0095, 0.57, 0.0063, 0.4, 0.0056, 0.46, 0.0034], "cations'_mean_Bader_charge_e": [0.83, 2.8, 0.83, 2.82, 0.83, 2.82, 0.83, 2.81, 0.83, 2.81, 0.83, 2.82, 0.83, 2.82, 0.83, 2.8, 0.83]}, "r²SCAN+rVV10_interfaces": {"bottom": {"outermost_cations_to_the_electrode's_first_plane_A": 2.2, "that_plane's_buckling_A": 0.24, "outermost_non-metals'_heights_beyond_those_cations_A": {"O": [0.19]}, "contacts_from_the_film_to_the_electrode": [{"pair": "O–Nb", "per_nm2": 6.3, "shortest_and_mean_A": [1.85, 1.85]}, {"pair": "K–O", "per_nm2": 25.4, "shortest_and_mean_A": [3.02, 3.02]}, {"pair": "K–Nb", "per_nm2": 25.4, "shortest_and_mean_A": [3.47, 3.47]}, {"pair": "K–Sr", "per_nm2": 6.3, "shortest_and_mean_A": [4.05, 4.05]}], "Bader_charge_of_the_electrode's_nearer_half_e_per_nm2": 2.53, "outermost_non-metals'_mean_Bader_charges_e": {"O": -1.2}, "search": "Of 2 structures relaxed on PET-MAD, no other was distinct and low enough to try in DFT."}, "top": {"outermost_cations_to_the_electrode's_first_plane_A": 2.2, "that_plane's_buckling_A": 0.25, "outermost_non-metals'_heights_beyond_those_cations_A": {"O": [0.19]}, "contacts_from_the_film_to_the_electrode": [{"pair": "O–Nb", "per_nm2": 6.3, "shortest_and_mean_A": [1.85, 1.85]}, {"pair": "K–O", "per_nm2": 25.4, "shortest_and_mean_A": [3.03, 3.03]}, {"pair": "K–Nb", "per_nm2": 25.4, "shortest_and_mean_A": [3.47, 3.47]}, {"pair": "K–Sr", "per_nm2": 6.3, "shortest_and_mean_A": [4.05, 4.05]}], "Bader_charge_of_the_electrode's_nearer_half_e_per_nm2": 2.54, "outermost_non-metals'_mean_Bader_charges_e": {"O": -1.2}, "search": "Of 2 structures relaxed on PET-MAD, no other was distinct and low enough to try in DFT."}}, "r²SCAN+rVV10_structure": {"formula": "K9O36Nb12Sr3", "cell_A": [[3.97, 0.0, 0.0], [0.0, 3.97, 0.0], [0.0, 0.0, 48.598]], "atoms_x_y_z_A": "O 0.00 1.98 -6.21; O 1.98 0.00 -6.21; Nb 1.98 1.98 -6.17; O 1.98 1.98 -4.18; Sr 0.00 0.00 -4.05; O 0.00 1.98 -2.28; O 1.98 0.00 -2.28; Nb 1.98 1.98 -2.04; O 1.98 1.98 -0.19; K 0.00 0.00 0.00; O 1.98 0.00 1.88; O 0.00 1.98 1.88; Nb 1.98 1.98 2.06; O 1.98 1.98 3.92; K 0.00 0.00 4.03; O 1.98 0.00 5.96; O 0.00 1.98 5.96; Nb 1.98 1.98 6.11; O 1.98 1.98 7.98; K 0.00 0.00 8.07; O 1.98 0.00 10.02; O 0.00 1.98 10.02; Nb 1.98 1.98 10.12; O 1.98 1.98 12.04; K 0.00 0.00 12.09; O 1.98 0.00 14.06; O 0.00 1.98 14.06; Nb 1.98 1.98 14.10; K 0.00 0.00 16.08; O 1.98 1.98 16.08; Nb 1.98 1.98 18.05; O 1.98 0.00 18.10; O 0.00 1.98 18.10; K 0.00 0.00 20.08; O 1.98 1.98 20.13; Nb 1.98 1.98 22.04; O 1.98 0.00 22.15; O 0.00 1.98 22.15; K 0.00 0.00 24.11; O 1.98 1.98 24.19; Nb 1.98 1.98 26.06; O 1.98 0.00 26.22; O 0.00 1.98 26.22; K 0.00 0.00 28.15; O 1.98 1.98 28.27; Nb 1.98 1.98 30.12; O 1.98 0.00 30.31; O 0.00 1.98 30.31; K 0.00 0.00 32.18; O 1.98 1.98 32.38; Nb 1.98 1.98 34.22; O 0.00 1.98 34.47; O 1.98 0.00 34.47; Sr 0.00 0.00 36.24; O 1.98 1.98 36.37; Nb 1.98 1.98 38.37; O 0.00 1.98 38.40; O 1.98 0.00 38.40; Sr 0.00 0.00 40.39; O 1.98 1.98 40.39"}}, "notes_on_the_results": {"doubts": ["In this stack, the film didn't keep its starting state throughout. Its polar displacements reverse part of the way across, and point inwards on both sides, so its polarisation and field are only means over two opposed domains.", "In this stack, in r²SCAN+rVV10 a band edge at a face is past the Fermi level, so carriers have spilled into the film and fill its middle. ", "In this stack, the potential in the film's middle strays 0.13 eV (rms) from a straight line, so its field and barriers are rough."]}, "run_times": ["r²SCAN+rVV10 relaxation of the film's bulk crystal in VASP (5 atoms): 540 s on 32 vCPUs (AMD EPYC).", "r²SCAN+rVV10, PBEsol, LDA, RPBE, TASK band edges of the film's bulk crystal in VASP (5 atoms): 44 s on 32 vCPUs (AMD EPYC).", "HSE06 band edges of the film's bulk crystal in VASP (5 atoms): 736 s on 32 vCPUs (AMD EPYC).", "r²SCAN+rVV10 Berry phases and PBEsol optical permittivity of the film's bulk crystal in VASP (5 atoms): 486 s on 32 vCPUs (AMD EPYC).", "r²SCAN+rVV10 relaxation of an electrode's bulk crystal in VASP (5 atoms): 493 s on 16 vCPUs (AMD EPYC).", "search for an interface's structure with the learned potential PET-MAD, 2 runs (35 atoms): 40 to 46 s each on 8 vCPUs (AMD EPYC).", "first relaxation of a capacitor with the learned potential PET-MAD (60 atoms): 13 s on 8 vCPUs (AMD EPYC).", "r²SCAN+rVV10 relaxation of a capacitor in VASP, with steps from PET-MAD, 4 runs (60 atoms): 919 to 3,163 s each on 32 vCPUs (AMD EPYC, Intel Xeon).", "r²SCAN+rVV10 single point of a capacitor in VASP, with Bader charges by critic2, 3 runs (60 atoms): 288 to 521 s each on 32 vCPUs (AMD EPYC, Intel Xeon).", "PBEsol, LDA, RPBE single points of a capacitor in VASP (60 atoms): 309 s on 32 vCPUs (Intel Xeon).", "PBEsol single point of a capacitor in VASP (60 atoms): 304 s on 32 vCPUs (AMD EPYC).", "r²SCAN+rVV10 single point of a capacitor with spin in VASP (60 atoms): 709 s on 32 vCPUs (AMD EPYC).", "TASK single point of a capacitor in VASP (60 atoms): 343 s on 32 vCPUs (Intel Xeon).", "r²SCAN+rVV10 band edges and Berry phase of a crystal that repeats the film's middle in VASP (5 atoms): 75 s on 32 vCPUs (Intel Xeon)."]}